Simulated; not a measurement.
{"formula": "Zr6CON", "space_group": "P4_2nm", "property": "plasma frequency and Fermi velocity", "method": {"name": "r²SCAN", "program": "The DFT code and BoltzTraP2 26.3.1", "known_error": "In our tests on 28 metals, its plasma frequencies missed the measured ones by 13% in the median and were mostly too high, most of all in the magnets Fe and FeSn, at 1.7 and 2.6 times the measured."}, "notes": ["BoltzTraP2 interpolated the bands from 192 irreducible k-points. The sums over the Fermi surface are at 300 K, without spin–orbit coupling. The plasma frequency is Drude's, unscreened. All electrons are taken to have one mean free path λ, which isn't calculated. Correlations that make electrons heavier are left out."], "values": {"plasma_frequency_eV": 3.13, "rms_fermi_velocity_1e5_m_per_s": 3.7, "resistivity_times_mean_free_path_1e-16_ohm_m2": 19.5, "lowest_plasma_frequency_eV": 2.46, "highest_plasma_frequency_eV": 4.15, "resistivity_times_mean_free_path_along_best_axis_1e-16_ohm_m2": 11.7, "resistivity_times_mean_free_path_along_worst_axis_1e-16_ohm_m2": 29.4}, "structure": {"cell": {"a": 5.437, "c": 9.981}, "sites": [["Zr", "4c", 0.2022, 0.2022, 0], ["Zr", "4c", 0.205, 0.205, 0.3303], ["Zr", "4c", 0.2059, 0.2059, 0.664], ["C", "2a", 0, 0, 0.8312], ["O", "2a", 0, 0, 0.4986], ["N", "2a", 0, 0, 0.1645]], "relaxed_in": "r²SCAN", "starting_structure": "a calculated one from the Alexandria database"}, "ground_state": {"method": "r²SCAN", "program": "dft", "energy_above_hull_meV_per_atom": 31, "magnetic_order": "none"}, "notes_on_the_results": {"notes": ["The plasma frequency is 2.46 eV in the ab plane and 4.15 along c, with a root mean square of 3.13. On their own k-mesh, these sums have 0.45 states per eV and atom at the Fermi level.", "The resistivity times λ is 29.4 × 10⁻¹⁶ Ω m² in the ab plane and 11.7 along c, with a harmonic mean of 19.5."]}, "run_times": {"this_property": ["r²SCAN single point with band energies, 5 runs (18 atoms, 150 k-points): from 12 s (bands at 40 k-points) to 61 s (bands at 320 k-points) on 16 vCPUs (AMD EPYC), summing to 2.8 min.", "BoltzTraP2, band interpolation and Boltzmann transport, 3 runs (18 atoms, 10 bands): from 3 s (40 irreducible k-points) to 4 s (192 irreducible k-points) on 4 vCPUs (AMD EPYC), summing to 11 s.", "Together these used 46 vCPU-minutes."]}}